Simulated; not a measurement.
{"material": "amorphous Si₇₃Al₂₇ oxynitride with 36% N", "family": "silicate glasses and oxynitrides", "design": {"base": "Si", "second": "Al", "second_percent": 27, "third": null, "third_percent": 0, "fourth": null, "fourth_percent": 0, "nitrogen": 36}, "nominal_atomic_percent": {"Al": 10.46, "N": 22.05, "O": 39.2, "Si": 28.29}, "method": "One cell of this glass, which learned potentials quenched from the melt and DFT then relaxed. One cell's values scatter about the glass's. Springs kept the hot anions from pairing. So fast a quench leaves more disorder than a real glass has, and the composition may really crystallise or unmix. VASP then calculated the cells in r²SCAN+rVV10 at one k-point, without spin. A cell counts as relaxed if no force is over 0.15 eV/Å. A learned potential proposes how the ions follow a strain or a field, and directions in which it slides are pinned. That can leave one cell's modulus a fifth too high. The moduli are Voigt's averages, an upper bound. Neighbours are counted within 1.32 times the cation's usual distance to its three nearest anions, and their means are over the cations. The mean bond length averages each kind of bond's median. The formation energy is from the elements' crystals and molecules, whose runs had their own cutoff and k-meshes, with no correction. The electrons' responses are plain r²SCAN's. The spectrum is of independent electrons on a finer mesh, with the empty bands raised by HSE06's shift. Tauc's line is fitted where α is 30,000 to 200,000 per cm, and no gap is given where it ends well below the cells' lowest transitions. The index is at 633 nm, from ε∞ in a finite field, with that spectrum's dispersion.", "check_against_measurements": {"summary": "Against measurements on dense films and bulk glasses of oxides and oxynitrides, this method's mean error, and its root-mean-square error in a change, were: density 1% low and 5% (45 cases); Young's modulus 18% low and 21% (29 cases); index 1% high and 3% (34 cases); dielectric constant κ 3% low and 37% (76 cases); Tauc gap 13% low and 23% (31 cases, and 1 with no value). Over amorphous materials of all sorts, they were 1% high and 2% for 50 bond lengths, and 1% high and 13% for 53 coordination numbers. No formation energy or thermal conductivity was compared.", "properties": {"density": {"bar": "met", "least_change_taken_as_resolved": "12%"}, "Young's modulus": {"bar": "missed, with an error in a change of 21% (23% among films), against a bar of 11% and 64% for predicting no change", "least_change_taken_as_resolved": "26%"}, "refractive index": {"bar": "missed, with an error in a change of 4.1% among films, against a bar of 3.5% and 19% for predicting no change", "least_change_taken_as_resolved": "7%"}, "dielectric constant κ": {"bar": "missed, with an error in a change of 37% (45% among films), against a bar of 15% and 90% for predicting no change", "least_change_taken_as_resolved": "45%"}, "Tauc gap": {"bar": "missed, with an error in a change of 23%, against a bar of 9% and 39% for predicting no change", "least_change_taken_as_resolved": "26%"}, "mean bond length": {"bar": "missed, with an error in a change of 2.7% among films, against a bar of 2% and 22% for predicting no change", "least_change_taken_as_resolved": "4%"}, "mean coordination number": {"bar": "missed, with an error in a change of 13% (15% among films), against a bar of 10% and 69% for predicting no change", "least_change_taken_as_resolved": "17%"}}}, "atoms_in_the_cell": {"Al": 11, "N": 21, "O": 39, "Si": 27}, "density_g_per_cm3": 2.912, "youngs_modulus_gpa": 168.883, "mean_coordination": 4.053, "mean_bond_length_angstrom": 1.716, "formation_energy_ev_per_atom": -2.285, "bulk_modulus_gpa": 114.141, "shear_modulus_gpa": 67.37, "failures": [], "structure_from_the_learned_potential": {"cubic_cell_side_angstrom": 10.416, "positions_angstrom": {"Al": [[8.44, 3.355, 3.503], [4.076, 10.208, 4.676], [9.738, 6.342, 4.031], [9.337, 9.473, 4.168], [4.632, 5.991, 6.213], [6.991, 4.282, 7.173], [10.287, 0.709, 9.66], [5.061, 2.979, 5.193], [4.005, 2.69, 0.508], [5.678, 7.715, 0.215], [8.24, 9.052, 10.011]], "N": [[3.207, 3.02, 9.333], [8.058, 1.89, 4.505], [7.828, 2.442, 7.276], [4.41, 8.988, 10.282], [5.855, 4.665, 5.533], [3.488, 7.563, 2.04], [7.318, 2.313, 10.175], [10.365, 2.331, 5.764], [1.662, 8.156, 10.007], [9.153, 7.465, 0.075], [5.851, 4.097, 8.654], [0.386, 2.386, 10.273], [9.658, 7.871, 5.062], [4.523, 2.467, 6.865], [2.646, 9.044, 4.233], [9.438, 10.398, 6.033], [10.389, 5.097, 0.924], [5.587, 1.012, 5.004], [7.574, 9.614, 3.676], [0.391, 0.136, 3.749], [6.035, 0.492, 8.288]], "O": [[0.748, 7.541, 1.853], [1.315, 3.1, 3.693], [10.24, 8.424, 7.9], [2.293, 8.818, 7.467], [1.101, 3.765, 8.069], [4.839, 6.182, 0.214], [2.762, 2.524, 1.646], [2.579, 5.262, 1.432], [6.48, 1.406, 2.443], [6.481, 7.872, 1.76], [1.205, 1.002, 8.462], [3.446, 0.43, 8.731], [7.143, 10.13, 0.469], [1.918, 0.615, 6.096], [3.925, 3.318, 3.978], [5.078, 8.808, 3.863], [6.743, 6.88, 4.2], [5.36, 3.687, 0.883], [4.985, 1.126, 0.314], [7.8, 8.436, 7.045], [3.512, 4.893, 7.315], [10.02, 9.768, 0.341], [4.915, 5.545, 2.876], [2.987, 0.955, 3.615], [8.761, 6.371, 2.55], [1.456, 6.375, 7.907], [1.373, 4.766, 5.782], [9.264, 2.847, 2.057], [7.682, 5.051, 0.295], [4.117, 10.177, 6.507], [0.934, 5.791, 3.51], [8.701, 0.334, 8.898], [2.201, 9.872, 1.566], [3.77, 6.699, 4.895], [6.881, 7.922, 9.302], [7.752, 5.823, 7.56], [7.078, 4.294, 3.174], [5.45, 7.094, 7.247], [9.478, 4.488, 4.518]], "Si": [[6.943, 0.786, 3.907], [6.17, 5.361, 3.904], [6.965, 7.229, 7.757], [8.771, 1.721, 6.03], [4.799, 10.411, 9.477], [0.188, 8.216, 0.482], [6.588, 8.262, 3.305], [0.48, 3.723, 4.94], [0.487, 0.747, 5.37], [1.16, 5.911, 1.943], [7.474, 1.457, 8.655], [9.324, 8.656, 6.535], [1.825, 4.965, 7.294], [1.326, 7.91, 8.346], [6.546, 3.939, 10.231], [2.769, 2.568, 3.223], [1.913, 10.091, 3.172], [6.615, 1.171, 0.86], [10.193, 3.441, 0.95], [2.971, 8.647, 0.736], [4.05, 5.994, 1.595], [8.846, 6.034, 0.966], [3.633, 7.82, 3.748], [1.588, 2.574, 9.05], [5.265, 0.95, 6.788], [4.317, 3.56, 8.152], [2.622, 10.383, 7.412]]}}, "structure_relaxed_by_dft": {"cubic_cell_side_angstrom": 10.401, "positions_angstrom": {"Al": [[8.423, 3.358, 3.503], [4.069, 10.178, 4.666], [9.732, 6.339, 4.023], [9.333, 9.467, 4.155], [4.615, 5.977, 6.211], [6.988, 4.28, 7.166], [10.269, 0.699, 9.644], [5.062, 2.967, 5.179], [3.992, 2.681, 0.507], [5.688, 7.709, 0.218], [8.236, 9.048, 10.0]], "N": [[3.199, 3.017, 9.317], [8.034, 1.901, 4.506], [7.821, 2.453, 7.276], [4.411, 8.971, 10.266], [5.853, 4.658, 5.533], [3.48, 7.546, 2.028], [7.314, 2.316, 10.166], [10.35, 2.341, 5.751], [1.655, 8.158, 9.991], [9.14, 7.46, 0.084], [5.838, 4.095, 8.64], [0.382, 2.369, 10.257], [9.661, 7.87, 5.049], [4.508, 2.46, 6.849], [2.635, 9.024, 4.226], [9.426, 10.392, 6.016], [10.377, 5.084, 0.917], [5.577, 1.004, 4.999], [7.566, 9.605, 3.68], [0.393, 0.147, 3.733], [6.025, 0.498, 8.273]], "O": [[0.753, 7.525, 1.858], [1.327, 3.09, 3.7], [10.206, 8.41, 7.898], [2.273, 8.796, 7.436], [1.09, 3.749, 8.055], [4.852, 6.176, 0.206], [2.746, 2.505, 1.638], [2.587, 5.242, 1.427], [6.457, 1.403, 2.441], [6.485, 7.857, 1.761], [1.199, 0.983, 8.441], [3.437, 0.421, 8.715], [7.124, 10.113, 0.464], [1.921, 0.631, 6.079], [3.941, 3.313, 3.954], [5.068, 8.783, 3.861], [6.749, 6.871, 4.206], [5.339, 3.683, 0.884], [4.977, 1.13, 0.31], [7.778, 8.435, 7.008], [3.501, 4.885, 7.303], [10.004, 9.759, 0.355], [4.911, 5.556, 2.884], [2.995, 0.95, 3.616], [8.752, 6.356, 2.549], [1.437, 6.36, 7.921], [1.363, 4.78, 5.781], [9.255, 2.839, 2.068], [7.671, 5.043, 0.294], [4.104, 10.144, 6.496], [0.937, 5.761, 3.504], [8.683, 0.322, 8.887], [2.21, 9.863, 1.561], [3.75, 6.677, 4.898], [6.882, 7.919, 9.283], [7.756, 5.821, 7.547], [7.056, 4.282, 3.16], [5.44, 7.083, 7.237], [9.453, 4.492, 4.518]], "Si": [[6.93, 0.79, 3.904], [6.166, 5.356, 3.906], [6.959, 7.228, 7.742], [8.759, 1.732, 6.025], [4.794, 10.391, 9.46], [0.188, 8.207, 0.493], [6.582, 8.254, 3.308], [0.483, 3.734, 4.93], [0.49, 0.763, 5.353], [1.164, 5.892, 1.934], [7.463, 1.457, 8.643], [9.31, 8.651, 6.518], [1.814, 4.959, 7.295], [1.312, 7.902, 8.337], [6.53, 3.937, 10.216], [2.774, 2.559, 3.217], [1.912, 10.077, 3.166], [6.607, 1.174, 0.859], [10.175, 3.427, 0.947], [2.972, 8.634, 0.729], [4.056, 5.982, 1.587], [8.833, 6.025, 0.962], [3.61, 7.791, 3.741], [1.583, 2.56, 9.037], [5.244, 0.939, 6.776], [4.309, 3.55, 8.138], [2.609, 10.362, 7.395]]}}, "run_times": ["melt and quench on the learned potential PET-MAD-S 1.6 (with VASP's single points, to correct its pressure), 6 runs (98 to 103 atoms): 5,505 to 7,292 s each on 4 vCPUs (AMD EPYC).", "r²SCAN+rVV10 relaxation in VASP, 6 runs (98 to 103 atoms): 169 to 519 s each on 16 vCPUs (AMD EPYC).", "r²SCAN response to a field in VASP, 4 runs (101 to 103 atoms): 722 to 922 s each on 16 vCPUs (AMD EPYC, Intel Xeon).", "r²SCAN+rVV10 force constants in VASP, 4 runs (101 to 103 atoms): 559 to 689 s each on 16 vCPUs (AMD EPYC).", "r²SCAN+rVV10 elastic constants in VASP, 6 runs (98 to 103 atoms): 494 to 912 s each on 16 vCPUs (AMD EPYC, Intel Xeon).", "HSE06 levels in VASP, 4 runs (101 to 103 atoms): 114 to 225 s each on 16 vCPUs (AMD EPYC).", "r²SCAN optical spectrum in VASP, 4 runs (101 to 103 atoms): 505 to 747 s each on 16 vCPUs (AMD EPYC)."]}